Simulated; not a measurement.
{"formula": "ZnCo3O7", "space_group": "R-3", "property": "effective masses", "method": {"name": "r²SCAN+U without spin–orbit coupling or phonons, as the bare bands' conductivity masses, averaged over each edge's carriers at 300 K", "program": "The DFT code and BoltzTraP2 26.3.1"}, "notes": ["A carrier's mass is the harmonic mean over directions.", "The distance to the next band is the least at one k-point, among the states within 0.1 eV of the edge.", "The masses are averaged over magnetic domains.", "The moments are held in their order, which a real crystal may have lost at 300 K. Another order, even of nearly the same energy, can halve or double a heavy mass.", "These masses can depend strongly on the U, and with the same U two codes differed by a quarter in one of our tests. Real carriers in such a crystal may hop as small polarons, which are left out.", "Coordinates of k are in the reciprocal axes of the conventional cell.", "The remaining notes are on the crystal's structure and ground state.", "In our tests on oxides, the gap in r²SCAN with a U missed measured ones by 0.5 eV on average, and was about as often too wide as too narrow.", "r²SCAN+U can choose the wrong magnetic order, or give one to a crystal that really has none."], "caution": "Some of these results are doubtful; see the notes after them.", "values": {"electron_mass_mₑ": 5.7, "electron_masses_by_direction_mₑ": {"in the ab plane": 4.1, "along c": 26}, "electron_density_of_states_mass_mₑ": 8.7, "effective_density_of_conduction_states_at_300_K_per_cm3": 6.4e+20, "conduction_bottom_at": "zone-boundary point k = (0.5, 0, 0.5)", "distance_to_the_next_conduction_band_of_its_spin_eV": 0.16, "hole_mass_mₑ": 6.8, "hole_masses_by_direction_mₑ": {"in the ab plane": 6.1, "along c": 8.7}, "hole_density_of_states_mass_mₑ": 9.4, "effective_density_of_valence_states_at_300_K_per_cm3": 7.2e+20, "valence_top_at": "zone-boundary point k = (0.5, 0, 0.5)", "distance_to_the_next_valence_band_of_its_spin_eV": 0.03}, "structure": {"cell": {"a": 7.416, "c": 14.065}, "sites": [["Zn", "6c", 0, 0, 0.1285], ["Co", "18f", 0.0469, 0.242, 0.664], ["O", "6c", 0, 0, 0.2673], ["O", "18f", 0.0493, 0.2398, 0.4009], ["O", "18f", 0.0554, 0.2615, 0.9288]], "relaxed_in": "r²SCAN+U (U = 2.3 eV on Co)", "starting_structure": "a guess, made by putting other elements into another crystal's structure, and relaxing or resizing it with learned potentials"}, "ground_state": {"method": "r²SCAN+U", "program": "dft", "energy_above_hull_meV_per_atom": 168, "magnetic_order": "antiferromagnetic"}, "notes_on_the_results": {"notes": ["The gap of these bands, 1.36 eV, is well under HSE06's, 2.31, but HSE06 can overstate the gaps of such compounds, so either may be the nearer.", "The remaining notes are on the crystal's structure and ground state.", "In its magnetic order, a distortion strains the crystal by up to 0.3% and shifts atoms by up to 0.02 Å, which is averaged out in the structure that is given."], "on_the_method": {"known_error": "We have no test on magnets or on bands as narrow as its electrons' and holes', whose masses depend strongly on the functional and the U, and whose real carriers often hop as small polarons."}}, "run_times": {"this_property": ["r²SCAN+U single point with band energies, 5 runs (22 atoms, 175 k-points, spin-polarised): from 62 s (bands at 34 k-points) to 2.2 min (bands at 320 k-points) on 16 vCPUs (AMD EPYC), summing to 8.3 min.", "BoltzTraP2, band interpolation and Boltzmann transport (22 atoms, 18 bands, 418 irreducible k-points): 15 s on 4 vCPUs (Intel Xeon).", "Together these used 2.2 vCPU-hours."]}}